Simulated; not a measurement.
{"formula": "ScMnRh2", "space_group": "Fm-3m", "property": "plasma frequency and Fermi velocity", "method": {"name": "r²SCAN", "program": "The DFT code and BoltzTraP2 26.3.1", "known_error": "In our tests on 28 metals, its plasma frequencies missed the measured ones by 13% in the median and were mostly too high, most of all in the magnets Fe and FeSn, at 1.7 and 2.6 times the measured."}, "notes": ["BoltzTraP2 interpolated the bands from 120 irreducible k-points. The sums over the Fermi surface are at 300 K, without spin–orbit coupling. The plasma frequency is Drude's, unscreened. All electrons are taken to have one mean free path λ, which isn't calculated. Correlations that make electrons heavier are left out.", "These are the figures of the magnetic order that is given, and can change much with that order.", "The remaining notes are on the crystal's structure and ground state.", "r²SCAN can give a metal moments that are too large, or that the real one lacks, and can choose the wrong order."], "structure": {"cell": {"a": 6.244}, "sites": [["Sc", "4a", 0, 0, 0], ["Mn", "4b", 0.5, 0.5, 0.5], ["Rh", "8c", 0.25, 0.25, 0.25]], "relaxed_in": "r²SCAN", "starting_structure": "a calculated one from the Open Quantum Materials Database"}, "values": {"plasma_frequency_eV": 4.31, "rms_fermi_velocity_1e5_m_per_s": 4.21, "resistivity_times_mean_free_path_1e-16_ohm_m2": 14.2, "spin_polarisation_of_current_percent": -39}, "ground_state": {"method": "r²SCAN", "program": "dft", "energy_above_hull_meV_per_atom": 14, "magnetic_order": "ferromagnetic"}, "notes_on_the_results": {"notes": ["The mean plasma frequency is 2.38 eV for the majority spin and 3.60 eV for the minority spin, which add in squares. In these sums the two spins have 0.46 and 0.15 states per eV and atom, with root-mean-square velocities of 2.68 and 7.04 × 10⁵ m/s. With one relaxation time, the current's spin polarisation is 39%, in favour of the minority spin.", "The remaining notes are on the crystal's structure and ground state.", "The crystal lies 14 meV per atom above another structure of this formula, one from OQMD in space group P4/mmm."]}, "run_times": {"this_property": ["r²SCAN single point with band energies, 2 runs (4 atoms, 16×16×16 k-mesh, spin-polarised): 31 s (bands at 56 k-points) and 35 s (bands at 120 k-points) on 4 vCPUs (Intel Xeon).", "r²SCAN single point with band energies (4 atoms, 16×16×16 k-mesh, bands at 320 k-points, spin-polarised): 16 s on 16 vCPUs (Intel Xeon).", "BoltzTraP2, band interpolation and Boltzmann transport, 2 runs (4 atoms, 6 bands): 10 s (56 irreducible k-points) and 13 s (120 irreducible k-points) on 4 vCPUs (AMD EPYC).", "Together these used 10 vCPU-minutes."]}}